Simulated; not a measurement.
{"formula": "Ca3PuS4", "space_group": "P4/mmm", "property": "electric field gradients and quadrupole couplings", "method": {"name": "r²SCAN", "program": "dft", "known_error": "In our tests on 74 crystals, none a known magnet or with a U, 83 quadrupole couplings lay typically 10% from the measured ones, but small ones can be far off, and in four salts with nearly degenerate d orbitals Fe's Mössbauer splittings were mostly 1.6 to 3 times too large."}, "notes": ["The gradients are for atoms at rest. Vzz is the tensor's principal value of largest size. A coupling is the size of eQVzz/h, for the isotope's tabulated quadrupole moment Q (Stone, IAEA, INDC(NDS)-0833, 2021). A site's number counts its element's sites in the structure's order.", "Spin–orbit coupling is left out, which can move the gradients at and beside Pu. In our tests it moved some heavy elements' by next to nothing, and Bi's in Bi₂Se₃ by over half.", "The gradients are those of the magnetic state, whose order, uneven filling of the orbitals or slight distortion can give a site a gradient or an asymmetry that the structure's symmetry forbids. Where it makes a site's atoms differ, the largest is given. An NQR line leaves out the hyperfine field of that order, which would split it.", "The remaining notes are on the crystal's structure and ground state.", "A partly filled 5f shell has several states in r²SCAN, and a calculation can end in one that is up to 0.1 eV per atom above the lowest, with another gap and another ranking of the magnetic orders. In our tests, r²SCAN's volumes for metals with moments on plutonium ran from 6% too small to 10% too large.", "The ground state's moments on plutonium are the spins alone, without the orbital moments that spin–orbit coupling brings. The real moments on plutonium, and their order, may be quite different, and in many such metals they vanish.", "DFT can miss strong correlation in the 5f bands of plutonium, so the real states at the Fermi level may be quite different.", "r²SCAN can give a metal moments that are too large, or that the real one lacks, and can choose the wrong order."], "caution": "Some of these results are doubtful; see the notes after them.", "structure": {"cell": {"a": 4.019, "c": 11.453}, "sites": [["Ca", "1a", 0, 0, 0], ["Ca", "2h", 0.5, 0.5, 0.2484], ["Pu", "1b", 0, 0, 0.5], ["S", "1c", 0.5, 0.5, 0], ["S", "1d", 0.5, 0.5, 0.5], ["S", "2g", 0, 0, 0.2482]], "relaxed_in": "r²SCAN", "starting_structure": "a calculated one from the Alexandria database"}, "values": {"sites": {"Ca1": {"Vzz_1e21_V_per_m2": 0.28, "asymmetry": 0.0, "isotope": "43Ca", "quadrupole_coupling_size_MHz": 0.277, "highest_NQR_line_MHz": 0.059}, "Ca2": {"Vzz_1e21_V_per_m2": 0.3, "asymmetry": 0.0, "isotope": "43Ca", "quadrupole_coupling_size_MHz": 0.293, "highest_NQR_line_MHz": 0.063}, "Pu": {"Vzz_1e21_V_per_m2": null}, "S1": {"Vzz_1e21_V_per_m2": 0.22, "asymmetry": 0.0, "Vzz_axis": "along c (towards a neighbouring Ca)", "isotope": "33S", "quadrupole_coupling_size_MHz": 0.372, "highest_NQR_line_MHz": 0.186}, "S2": {"Vzz_1e21_V_per_m2": 1.95, "asymmetry": 0.0, "Vzz_axis": "along c (towards a neighbouring Ca)", "isotope": "33S", "quadrupole_coupling_size_MHz": 3.27, "highest_NQR_line_MHz": 1.63}, "S3": {"Vzz_1e21_V_per_m2": 0.1, "asymmetry": 0.0, "Vzz_axis": "along c (along its bonds to Ca and Pu)", "isotope": "33S", "quadrupole_coupling_size_MHz": 0.169, "highest_NQR_line_MHz": 0.085}}}, "ground_state": {"method": "r²SCAN", "program": "dft", "energy_above_hull_meV_per_atom": 28, "magnetic_order": "antiferromagnetic"}, "notes_on_the_results": {"notes": ["In 10²¹ V/m², Vzz comes out as +25.5 (asymmetry 0.00) at Pu. That isn't given as a value, since the f shell may be partly filled, and this calculation can't be relied on for which of its orbitals are filled.", "By Löwdin's projections, S1's p orbital along the axis of Vzz holds 1.65 electrons, and the two across it 1.66 each on average; S2's p orbital along the axis of Vzz holds 1.54 electrons, and the two across it 1.53 each on average; S3's p orbital along the axis of Vzz holds 1.61 electrons, and the two across it 1.64 each on average. These counts move charge from anions to cations, so they compare only between sites with like neighbours, and to about 0.03 electron. In our tests an imbalance of under 0.2 electron followed the gradient poorly.", "At Ca1 and Ca2, a coarser mesh of k-points may change the gradient by up to a quarter, or by 0.04 × 10²¹ V/m² where it is small.", "The remaining notes are on the crystal's structure and ground state.", "Spin–orbit coupling takes the ground state's density of states at the Fermi level from 0.20 to 0.69 per eV per atom. So large a change may come from a sharp peak, and is then unreliable."]}, "run_times": {"this_property": ["r²SCAN single point with electric field gradients, 2 runs (16 atoms, spin-polarised): 33 s (484 k-points) and 33 s (288 k-points) on 16 vCPUs (Intel Xeon).", "r²SCAN single point (16 atoms, 288 k-points, spin-polarised): 48 s on 16 vCPUs (Intel Xeon).", "Together these used 30 vCPU-minutes."]}}